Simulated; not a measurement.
{"formula": "AgAuF6", "space_group": "P312", "property": "phonon spectrum", "method": {"name": "harmonic phonons by finite displacements in r²SCAN", "program": "The DFT code for the forces and phonopy 4.13 for the dynamical matrices, with our own scripts for the force constants, their interpolation and the sums", "known_error": "In our tests of r²SCAN on insulators without moments, the highest optical frequency at Γ, without any longitudinal shift, was typically 1.3% from the measured one (91 crystals) and the entropy at 298 K 1.2% (62), with nine in ten within about 6 and 4%, but one soft polar mode was 30% too low. Those tests had phonopy's usual interpolation, and not this one, which hasn't been tested against measurement. It's least sure for the softest sound waves, which it can make too stiff or too soft, and so for the displacements, above all in layers, chains or molecules."}, "notes": ["The force constants are from frozen waves at 4 distinct wavevectors, on a superlattice that is at least 10 Å across.", "The LO–TO splitting is from Born charges and ε∞ found by perturbation theory with r²SCAN.", "The optical frequencies at Γ are without the shift of the longitudinal modes.", "The sums over the modes are given whether or not the crystal survives to each temperature, and leave out anharmonicity and thermal expansion.", "An instability between the calculated wavevectors could be missed, as could a weak one to a uniform strain.", "The Debye temperature is that of a Debye spectrum with the same mean frequency, and can lie far from the usual one, which rests on the sound waves.", "The values leave out spin–orbit coupling.", "The remaining notes are on the crystal's structure and ground state.", "r²SCAN puts Cu's and Ag's filled d levels too high, so such a compound's gap is typically 1 to 2 eV too narrow, and can close."], "structure": {"cell": {"a": 5.133, "c": 5.146}, "sites": [["Ag", "1a", 0, 0, 0], ["Au", "1d", "1/3", "2/3", 0.5], ["F", "6l", 0.0303, 0.3598, 0.2741]], "relaxed_in": "r²SCAN", "starting_structure": "a calculated one from the Alexandria database"}, "values": {"has_imaginary_modes": false, "highest_frequency_cm-1": 595, "optical_frequencies_at_gamma_cm-1": [72, 74, 74, 146, 146, 195, 195, 209, 211, 225, 225, 238, 245, 247, 247, 461, 461, 470, 560, 560, 585], "highest_longitudinal_frequency_at_gamma_cm-1": 595, "frequencies_at_zone_boundary_cm-1": {"M": [28, 43, 62, 65, 101, 110, 111, 112, 167, 198, 201, 211, 229, 232, 238, 248, 258, 266, 448, 461, 471, 565, 577, 585], "A": [40, 40, 67, 86, 86, 117, 117, 128, 162, 201, 201, 204, 220, 220, 251, 255, 255, 258, 450, 450, 483, 568, 568, 592], "L": [45, 48, 57, 61, 72, 96, 108, 155, 179, 182, 200, 205, 223, 223, 240, 261, 262, 264, 449, 466, 468, 560, 578, 584]}, "dispersion_cm-1": {"(ζ, 0, 0)": {"ζ = 0": [0, 0, 0, 72, 74, 79, 145, 146, 195, 196, 209, 211, 225, 229, 238, 245, 247, 247, 461, 465, 470, 560, 573, 585], "ζ = 1/8*": [12, 21, 24, 72, 75, 81, 143, 144, 192, 197, 203, 210, 227, 231, 238, 244, 248, 252, 461, 461, 472, 561, 574, 583], "ζ = 1/4*": [20, 37, 46, 68, 81, 84, 135, 140, 181, 198, 200, 208, 229, 233, 237, 246, 251, 259, 455, 461, 473, 564, 578, 579], "ζ = 3/8*": [26, 44, 60, 63, 92, 93, 122, 128, 170, 199, 200, 210, 231, 231, 237, 248, 256, 264, 450, 461, 471, 565, 577, 583], "ζ = 1/2": [28, 43, 62, 65, 101, 110, 111, 112, 167, 198, 201, 211, 229, 232, 238, 248, 258, 266, 448, 461, 471, 565, 577, 585]}, "(ζ, ζ, 0)": {"ζ = 0": [0, 0, 0, 72, 74, 79, 145, 146, 195, 196, 209, 211, 225, 229, 238, 245, 247, 247, 461, 465, 470, 560, 573, 585], "ζ = 1/6*": [30, 39, 49, 72, 72, 92, 128, 141, 176, 199, 201, 208, 229, 235, 236, 247, 252, 261, 454, 462, 472, 565, 576, 582], "ζ = 1/4*": [41, 48, 59, 68, 77, 107, 112, 136, 159, 198, 203, 209, 229, 234, 236, 250, 256, 265, 450, 463, 469, 565, 574, 586], "ζ = 1/3*": [44, 56, 61, 67, 86, 89, 126, 138, 145, 198, 204, 211, 228, 235, 235, 251, 257, 266, 449, 466, 466, 563, 575, 588], "ζ = 1/2": [28, 43, 62, 65, 101, 110, 111, 112, 167, 198, 201, 211, 229, 232, 238, 248, 258, 266, 448, 461, 471, 565, 577, 585]}, "(0, 0, ζ)": {"ζ = 0": [0, 0, 0, 74, 74, 89, 145, 145, 195, 195, 210, 211, 225, 225, 238, 245, 247, 247, 461, 461, 470, 560, 560, 595], "ζ = 1/8*": [17, 18, 29, 65, 84, 92, 140, 144, 196, 197, 203, 210, 220, 230, 239, 242, 249, 253, 453, 467, 472, 554, 567, 595], "ζ = 1/4*": [30, 32, 51, 62, 94, 102, 126, 137, 189, 198, 200, 207, 217, 230, 243, 244, 254, 257, 447, 466, 477, 555, 571, 594], "ζ = 3/8*": [37, 40, 63, 70, 101, 111, 118, 127, 172, 199, 202, 205, 217, 225, 249, 250, 257, 258, 446, 459, 481, 561, 572, 593], "ζ = 1/2": [40, 40, 67, 86, 86, 117, 117, 128, 162, 201, 201, 204, 220, 220, 251, 255, 255, 258, 450, 450, 483, 568, 568, 592]}}, "density_of_states": {"bin_width_cm-1": 40, "percent_of_modes": [3, 16, 8, 7, 10, 17, 14, 0, 0, 0, 0, 12, 0, 0, 12]}, "mean_frequency_cm-1": 250, "mean_frequency_by_element_cm-1": {"Ag": 121, "Au": 183, "F": 282}, "debye_temperature_of_the_mean_frequency_K": 479, "widest_gap_cm-1": 177, "branch_groups": [{"branches": 18, "range_cm-1": [0, 268], "kinetic_energy_percent": {"F": 69, "Ag": 17, "Au": 14}}, {"branches": 3, "range_cm-1": [445, 483], "kinetic_energy_percent": {"F": 100}}, {"branches": 3, "range_cm-1": [553, 595], "kinetic_energy_percent": {"F": 83, "Au": 17}}], "zero_point_energy_meV_per_atom": 46.4, "vibrational_free_energy_meV_per_atom": {"50 K": 46, "100 K": 42, "200 K": 25, "298 K": -1, "600 K": -120, "1000 K": -335}, "vibrational_entropy_J_per_K_mol_atoms": {"50 K": 4.1, "100 K": 10.4, "200 K": 21.2, "298 K": 29.3, "600 K": 45.3, "1000 K": 57.7}, "isochoric_heat_capacity_J_per_K_mol_atoms": {"50 K": 6.2, "100 K": 12.3, "200 K": 18.7, "298 K": 21.4, "600 K": 23.9, "1000 K": 24.6}, "isochoric_specific_heat_at_298_K_J_per_g_K": 0.409, "mean_on_site_force_constant_N_per_m": {"Ag": 115, "Au": 815, "F": 120}, "rms_displacement_along_one_axis_at_298_K_Å": {"Ag": 0.112, "Au": 0.109, "F": 0.162}, "rms_displacement_along_one_axis_at_0_K_Å": {"Ag": 0.042, "Au": 0.035, "F": 0.072}, "rms_displacement_by_axis_at_298_K_Å": {"Ag": {"c": 0.096, "perpendicular to c": 0.119}, "Au": {"c": 0.1, "perpendicular to c": 0.113}, "F": {"c": 0.158, "perpendicular to c": 0.164}}}, "ground_state": {"method": "r²SCAN", "program": "dft", "energy_above_hull_meV_per_atom": 0, "magnetic_order": "none"}, "notes_on_the_results": {"notes": ["For the interpolation, each force constant, apart from the dipoles' part, which is summed by Ewald's method, is shared among its pair's periodic images, with weights that fall as the seventh power of their distance, and the shares are then adjusted to meet Born and Huang's conditions of rotational invariance and zero stress. That leaves the modes at the superlattice's own wavevectors as they were calculated.", "The zone's boundary is listed only where a wave doubles the cell. The softest mode there has 36% of its kinetic energy on Au, 34% on Ag and 30% on F, and moves the atoms mostly perpendicular to c. F moves furthest.", "The dispersion's lines are in the reciprocal axes of the conventional cell, and run from Γ up to the wave that doubles the primitive cell. A point with * is interpolated, which is least sure for the lowest branches, and can make a real mode imaginary, or an imaginary one real. At ζ = 0 the longitudinal modes have their shift for that direction."]}, "run_times": {"this_property": ["r²SCAN single point (8 atoms, 8×8×8 k-mesh): 23 s on 4 vCPUs (Intel Xeon).", "r²SCAN single point, 39 runs: from 9 s (8 atoms, 8×8×8 k-mesh) to 54 s (16 atoms, 256 k-points) on 16 vCPUs, summing to 20 min.", "r²SCAN DFPT permittivity and Born charges with their ground state (8 atoms, 6×6×6 k-mesh, further k-points of its own for the field's response): 14 s on 16 vCPUs (AMD EPYC).", "phonopy, phonon spectrum and thermal properties from given force constants (8 atoms): 3 s on 4 vCPUs (Intel Xeon).", "phonopy, phonon spectrum and thermal properties from given force constants (8 atoms): 13 s on 1 vCPU (Intel Xeon).", "phonopy, phonon density of states from given force constants (8 atoms): 6 s on 1 vCPU (Intel Xeon).", "phonopy, phonon dispersion from given force constants (8 atoms): 1 s on 1 vCPU (Intel Xeon).", "Together these used 5.5 vCPU-hours."]}}